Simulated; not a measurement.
{"series": "the step H in the O vacancy + H on a nearby anion → the vacancy + H₂, in a cell of charge +2, at the O vacancy of amorphous Al₂O₃ in a stack of amorphous Al₂O₃ on amorphous InGaZnO₄, by its depth at interface 1, amorphous InGaZnO₄ under amorphous Al₂O₃", "what_changes": "its depth, and with it the local bonds and strain, which differ from site to site", "about": "These values are gathered from the members' own records, and the series may have further members that aren't given here. A pair of members is compared in the methods that have both. The methods disagree on it if two put it in opposite orders, each by more than any stated margin, and it's otherwise too close to tell if one is within that margin. Signs are counted likewise. A percentage is null where the mean size is within the margin. Agreement between methods doesn't show that they're right.", "quantities": [{"quantity": "the barrier from the start, in eV", "methods_and_checks": ["Plane-wave PAW DFT, with waves that fade out about a cutoff of 510 eV and end at 561, the one k-point (¼, ¼, ¼) and 0.01 eV of Gaussian smearing. A learned potential proposed each route, and r²SCAN and HSE06 each relaxed its ends and its elastic band, unless a member's note says otherwise. The other hybrids are single points on HSE06's path, and the other functionals on r²SCAN's. Each member has its own lowest route, so the partner atoms can differ, as well as what the series changes. A route has a start and an end. Each is this route's own local minimum, with the reactants or the products side by side, and their lowest form can lie well under it. Against 10 measured activation energies of H₂'s reaction with dangling bonds and of the H's loss, with zero-point terms, HSE06 was 0.35 eV off on average (16% of their size). That missed our marks, but beat predicting no change between like cases. The others' mean misses were: HISS 0.36 eV (17%), r²SCAN 0.39 eV (18%). At the Si and Ge of a channel, its barriers counted from H₂ in the gas were on average 0.33 eV too low (21%), and its energies to free an H atom 0.48 eV too high (18%). Some of the measured barriers count from H₂ dissolved in the oxide, which could move that first error by 0.1 eV (6%) either way. Those are all in Si, SiGe, SiC or SiO₂, and no other material's, passivant's or step's energy was checked."], "members": [{"member": "at a depth of 0.6 Å (O134, which was bonded to three Al)", "HSE06": 1.43, "HISS": 1.45, "r²SCAN": 1.33}, {"member": "at a depth of 1.2 Å (O101, which was bonded to two Al and one Ga)", "note": "In HSE06 and r²SCAN an atom over 5 Å away moves by over 0.4 Å between the ends, so the energies may include a change in the stack itself.", "HSE06": 1.15, "HISS": 1.29, "r²SCAN": 1.1}, {"member": "at a depth of 2.0 Å (O122, which was bonded to two Al and one In)", "HSE06": 1.55, "HISS": 1.72, "r²SCAN": 1.42}, {"member": "at a depth of 5.1 Å (O79, which was bonded to four Al)", "HSE06": 1.75, "HISS": 1.82, "r²SCAN": 1.71}], "agreement": {"margin": 0.05, "all methods": {"on_each_member's_sign": {"agree": 4, "disagree": 0}, "on_each_pair's_order": {"agree": 6, "disagree": 0}}, "HISS against HSE06": {"on_each_member's_sign": {"agree": 4, "disagree": 0}, "on_each_pair's_order": {"agree": 6, "disagree": 0}, "mean_difference": 0.1, "mean_absolute_difference_as_percent_of_the_mean_size": 6.8, "mean_absolute_difference_in_changes_between_members_as_percent_of_their_mean_size": 27.1}, "r²SCAN against HSE06": {"on_each_member's_sign": {"agree": 4, "disagree": 0}, "on_each_pair's_order": {"agree": 6, "disagree": 0}, "mean_difference": -0.08, "mean_absolute_difference_as_percent_of_the_mean_size": 5.4, "mean_absolute_difference_in_changes_between_members_as_percent_of_their_mean_size": 16.7}}}, {"quantity": "the reverse barrier, in eV", "methods_and_checks": ["Plane-wave PAW DFT, with waves that fade out about a cutoff of 510 eV and end at 561, the one k-point (¼, ¼, ¼) and 0.01 eV of Gaussian smearing. A learned potential proposed each route, and r²SCAN and HSE06 each relaxed its ends and its elastic band, unless a member's note says otherwise. The other hybrids are single points on HSE06's path, and the other functionals on r²SCAN's. Each member has its own lowest route, so the partner atoms can differ, as well as what the series changes. A route has a start and an end. Each is this route's own local minimum, with the reactants or the products side by side, and their lowest form can lie well under it. Against 10 measured activation energies of H₂'s reaction with dangling bonds and of the H's loss, with zero-point terms, HSE06 was 0.35 eV off on average (16% of their size). That missed our marks, but beat predicting no change between like cases. The others' mean misses were: HISS 0.36 eV (17%), r²SCAN 0.39 eV (18%). At the Si and Ge of a channel, its barriers counted from H₂ in the gas were on average 0.33 eV too low (21%), and its energies to free an H atom 0.48 eV too high (18%). Some of the measured barriers count from H₂ dissolved in the oxide, which could move that first error by 0.1 eV (6%) either way. Those are all in Si, SiGe, SiC or SiO₂, and no other material's, passivant's or step's energy was checked."], "members": [{"member": "at a depth of 0.6 Å (O134, which was bonded to three Al)", "HSE06": 0.66, "HISS": 0.78, "r²SCAN": 0.64}, {"member": "at a depth of 1.2 Å (O101, which was bonded to two Al and one Ga)", "note": "In HSE06 and r²SCAN an atom over 5 Å away moves by over 0.4 Å between the ends, so the energies may include a change in the stack itself.", "HSE06": 0.08, "HISS": 0.14, "r²SCAN": 0.05}, {"member": "at a depth of 2.0 Å (O122, which was bonded to two Al and one In)", "HSE06": 0.42, "HISS": 0.49, "r²SCAN": 0.42}, {"member": "at a depth of 5.1 Å (O79, which was bonded to four Al)", "HSE06": 0.47, "HISS": 0.53, "r²SCAN": 0.45}], "agreement": {"margin": 0.05, "all methods": {"on_each_member's_sign": {"agree": 3, "disagree": 0, "too_close_to_tell": 1}, "on_each_pair's_order": {"agree": 5, "disagree": 0, "too_close_to_tell": 1}}, "HISS against HSE06": {"on_each_member's_sign": {"agree": 4, "disagree": 0}, "on_each_pair's_order": {"agree": 5, "disagree": 0, "too_close_to_tell": 1}, "mean_difference": 0.0775, "mean_absolute_difference_as_percent_of_the_mean_size": 19.0, "mean_absolute_difference_in_changes_between_members_as_percent_of_their_mean_size": 10.6}, "r²SCAN against HSE06": {"on_each_member's_sign": {"agree": 3, "disagree": 0, "too_close_to_tell": 1}, "on_each_pair's_order": {"agree": 5, "disagree": 0, "too_close_to_tell": 1}, "mean_difference": -0.0175, "mean_absolute_difference_as_percent_of_the_mean_size": 4.3, "mean_absolute_difference_in_changes_between_members_as_percent_of_their_mean_size": 5.0}}}, {"quantity": "the reaction energy, in eV", "methods_and_checks": ["Plane-wave PAW DFT, with waves that fade out about a cutoff of 510 eV and end at 561, the one k-point (¼, ¼, ¼) and 0.01 eV of Gaussian smearing. A learned potential proposed each route, and r²SCAN and HSE06 each relaxed its ends and its elastic band, unless a member's note says otherwise. The other hybrids are single points on HSE06's path, and the other functionals on r²SCAN's. Each member has its own lowest route, so the partner atoms can differ, as well as what the series changes. A route has a start and an end. Each is this route's own local minimum, with the reactants or the products side by side, and their lowest form can lie well under it. Against 10 measured activation energies of H₂'s reaction with dangling bonds and of the H's loss, with zero-point terms, HSE06 was 0.35 eV off on average (16% of their size). That missed our marks, but beat predicting no change between like cases. The others' mean misses were: HISS 0.36 eV (17%), r²SCAN 0.39 eV (18%). At the Si and Ge of a channel, its barriers counted from H₂ in the gas were on average 0.33 eV too low (21%), and its energies to free an H atom 0.48 eV too high (18%). Some of the measured barriers count from H₂ dissolved in the oxide, which could move that first error by 0.1 eV (6%) either way. Those are all in Si, SiGe, SiC or SiO₂, and no other material's, passivant's or step's energy was checked."], "members": [{"member": "at a depth of 0.6 Å (O134, which was bonded to three Al)", "HSE06": 0.77, "HISS": 0.67, "r²SCAN": 0.69}, {"member": "at a depth of 1.2 Å (O101, which was bonded to two Al and one Ga)", "note": "In HSE06 and r²SCAN an atom over 5 Å away moves by over 0.4 Å between the ends, so the energies may include a change in the stack itself.", "HSE06": 1.07, "HISS": 1.15, "r²SCAN": 1.06}, {"member": "at a depth of 2.0 Å (O122, which was bonded to two Al and one In)", "HSE06": 1.13, "HISS": 1.22, "r²SCAN": 0.99}, {"member": "at a depth of 5.1 Å (O79, which was bonded to four Al)", "HSE06": 1.28, "HISS": 1.29, "r²SCAN": 1.26}], "agreement": {"margin": 0.05, "all methods": {"on_each_member's_sign": {"agree": 4, "disagree": 0}, "on_each_pair's_order": {"agree": 5, "disagree": 1}}, "HISS against HSE06": {"on_each_member's_sign": {"agree": 4, "disagree": 0}, "on_each_pair's_order": {"agree": 6, "disagree": 0}, "mean_difference": 0.02, "mean_absolute_difference_as_percent_of_the_mean_size": 6.6, "mean_absolute_difference_in_changes_between_members_as_percent_of_their_mean_size": 40.3}, "r²SCAN against HSE06": {"on_each_member's_sign": {"agree": 4, "disagree": 0}, "on_each_pair's_order": {"agree": 5, "disagree": 1}, "mean_difference": -0.0625, "mean_absolute_difference_as_percent_of_the_mean_size": 5.9, "mean_absolute_difference_in_changes_between_members_as_percent_of_their_mean_size": 28.3}}}]}